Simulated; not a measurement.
{"formula": "BaWO4", "space_group": "I4_1/a", "property": "an insulator's quasiparticle gap, with spin–orbit coupling", "method": {"name": "G₀W₀ with spin–orbit coupling, starting from the crystal as relaxed in r²SCAN", "program": "dft", "run_in": "G₀W₀ with spin–orbit coupling", "as_run": ["G₀W₀ from r²SCAN, by the DFT code, on the structure that r²SCAN relaxed in the DFT code, with the screening's full dependence on frequency and without phonons. Each band edge is then moved as spin–orbit coupling moves it in r²SCAN."], "by_quantity": ["band gap, least direct gap: G₀W₀ from r²SCAN, plus r²SCAN's shift by spin–orbit coupling"], "in_general": "One step of many-body perturbation theory corrects the band edges, usually r²SCAN's. With elements beyond Ni, each then moves as spin–orbit coupling moves it in r²SCAN. Excitons and phonons are left out. On 23 heavy-atom crystals it missed measured gaps by 0.2 eV on average and 0.9 at worst, mostly too wide. Beyond those, CsF's was 0.8 too narrow. Copper's filled d levels make gaps about 1 eV too narrow, probably partly because our basis is incomplete. The DFT code calculates the quasiparticle levels, and r²SCAN's with and without the coupling. Our own scripts extrapolate the first in plane waves and k-points, interpolate them onto the crystal's denser bands, and add the coupling's effect.", "caveats": ["No parameter was fitted to measurement, but r²SCAN is G₀W₀'s usual start here because it came nearest to measured gaps in tests, which may have included this crystal."]}, "notes": ["G₀W₀ from r²SCAN, by the DFT code, on the structure that r²SCAN relaxed in the DFT code, with the screening's full dependence on frequency and without phonons. Each band edge is then moved as spin–orbit coupling moves it in r²SCAN."], "values": {"band_gap_by_G₀W₀_plus_r²SCAN's_shift_by_spin–orbit_coupling_in_eV": 7.31, "least_direct_gap_by_G₀W₀_plus_r²SCAN's_shift_by_spin–orbit_coupling_in_eV": 7.38, "excess_of_the_least_direct_gap_over_the_band_gap_by_G₀W₀_plus_r²SCAN's_shift_by_spin–orbit_coupling_in_eV": 0.07}, "structure": {"origin_choice": 2, "cell": {"a": 5.644, "c": 12.687}, "sites": [["Ba", "4a", 0, 0.25, 0.125], ["W", "4b", 0, 0.25, 0.625], ["O", "16f", 0.125, 0.0196, 0.7036]], "relaxed_in": "r²SCAN", "starting_structure": "a calculated one from the Materials Project"}, "notes_on_the_results": {"notes": ["Band gap in G₀W₀, with spin–orbit coupling: 7.31 eV, indirect, from Γ to the zone-boundary point k = (0, 0, 1). The least direct gap is 7.38 eV, at Γ. Here k is in the reciprocal axes of the conventional cell. Without the coupling the band gap is 7.36 eV. The steps and the error that follow are of that gap.", "In r²SCAN, G₀W₀'s two edge states lie 5.25 eV apart. With bare exact exchange in place of r²SCAN's exchange and correlation they would lie 15.2 eV apart, so screening takes back 7.9 eV. The quasiparticles' weights Z are 0.77 at the top and 0.82 at the bottom.", "Convergence: 32 k-points, with the screening and the empty bands cut off at 100 eV, give an unconverged 7.18 eV. Extrapolating the mesh, from 16 and 32 points, changes that by 0.00 eV. Extrapolating the basis, by runs with harder PAW files and cutoffs of up to 260 eV on a coarser mesh, and by a remainder that is fitted to higher cutoffs in small cells, changes it by +0.18 eV. The numerical error is about ±0.07 eV, mostly from the basis."], "on_the_method": {"caveats": ["The numerical error is about ±0.07 eV, mostly from the basis."], "uncertainty_of_the_calculation": {"band gap": "0.07 eV"}}}, "run_times": {"this_calculation": ["G₀W₀@r²SCAN quasiparticle energies with their ground state, 5 runs (12 atoms): from 90 s (4 k-points, 507 bands, 100 eV screening cutoff) to 14 min (4 k-points, 1,034 bands, 165 eV screening cutoff) on 4 vCPUs, summing to 29 min.", "G₀W₀@r²SCAN quasiparticle energies with their ground state (12 atoms, 4 k-points, 1,986 bands, 260 eV screening cutoff): 5.5 min on 16 vCPUs (AMD EPYC).", "r²SCAN+SOC single point with band energies (12 atoms, 4×4×4 k-mesh, with a search for the band edges over many further k-points): 2.1 min on 16 vCPUs (Intel Xeon).", "r²SCAN single point with band energies (12 atoms, 4×4×4 k-mesh, bands at 1 k-point): 11 s on 4 vCPUs (Intel Xeon).", "Together these used 4.0 vCPU-hours."]}}